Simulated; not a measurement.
{"formula": "Tl2WOF5", "space_group": "I4mm", "property": "effective masses", "method": {"name": "r²SCAN+U+rVV10 without spin–orbit coupling or phonons, as the bare bands' conductivity masses, averaged over each edge's carriers at 300 K", "program": "The DFT code and BoltzTraP2 26.3.1"}, "notes": ["A carrier's mass is the harmonic mean over directions.", "The distance to the next band is the least at one k-point, among the states within 0.1 eV of the edge.", "A density-of-states mass is that of one band with both spins which would hold as many carriers.", "Spin–orbit coupling on its heavy atoms can change the masses markedly.", "The moments are held in their order, which a real crystal may have lost at 300 K. Another order, even of nearly the same energy, can halve or double a heavy mass.", "Values are capped at 50 mₑ. A heavier mass is only rough, and the interpolation's noise can make it far too light.", "These masses can depend strongly on the U, and with the same U two codes differed by a quarter in one of our tests. Real carriers in such a crystal may hop as small polarons, which are left out.", "Coordinates of k are in the reciprocal axes of the conventional cell.", "The remaining notes are on the crystal's structure and ground state.", "The magnetic orders were compared without spin–orbit coupling, which is strong on W, and can change which is lowest.", "r²SCAN+U+rVV10 can choose the wrong magnetic order, or give one to a crystal that really has none.", "A U can give moments to a compound with one d electron that really has none, as it does the metal SrVO₃, and VO₂, whose ions really pair."], "caution": "Some of these results are doubtful; see the notes after them.", "values": {"electron_mass_mₑ": 0.74, "electron_masses_by_direction_mₑ": {"in the ab plane": 1.1, "along c": 0.45}, "electron_density_of_states_mass_mₑ": 0.47, "effective_density_of_conduction_states_at_300_K_per_cm3": 8.1e+18, "conduction_bottom_at": "zone-boundary point k = (0, 0, 1)", "distance_to_the_next_conduction_band_of_its_spin_eV": 0.23, "distance_to_the_conduction_bottom_of_the_other_spin_eV": 0.13, "hole_mass_mₑ": 16, "hole_masses_by_direction_mₑ": {"in the ab plane": 11, "along c": "over 50"}, "hole_density_of_states_mass_mₑ": 12, "effective_density_of_valence_states_at_300_K_per_cm3": 9.9e+20, "valence_top_at": "zone-boundary point k = (0.5, 0.5, 0.5)", "distance_to_the_next_valence_band_of_its_spin_eV": 1.74, "distance_to_the_valence_top_of_the_other_spin_eV": 1.74}, "structure": {"cell": {"a": 5.986, "c": 8.796}, "sites": [["Tl", "4b", 0, 0.5, 0], ["W", "2a", 0, 0, 0.2528], ["O", "2a", 0, 0, 0.45], ["F", "2a", 0, 0, 0.0225], ["F", "8c", 0.2302, 0.2302, 0.2236]], "relaxed_in": "r²SCAN+U+rVV10 (U = 3 eV on W)", "starting_structure": "a calculated one from the Alexandria database"}, "ground_state": {"method": "r²SCAN+U+rVV10", "program": "dft", "energy_above_hull_meV_per_atom": 7, "magnetic_order": "ferromagnetic", "kind_of_order_is_decided_in_this_method": false}, "notes_on_the_results": {"notes": ["Holes, whose edge lies at the zone-boundary point k = (0.5, 0.5, 0.5): 11.0 mₑ in the ab plane and 640 along c, with a harmonic mean of 16.4. Their density-of-states mass, that of one band with both spins which would hold as many carriers as all their valleys do, is 11.6 mₑ. At the edge's own wavevector, the next band of its spin lies 1.94 eV lower. Among the states within 0.1 eV of the edge, that vertical distance falls to about 1.74 eV. The other spin's edge lies about 1.74 eV lower.", "The remaining notes are on the crystal's structure and ground state.", "The crystal's strongest bonds, judged by their lengths, formed layers before its relaxation, and now form a three-dimensional network.", "The magnetic order is undecided, since the lowest states are too close to rank with confidence.", "The gap depends on the order: in r²SCAN+U+rVV10 and on the same k-points, another state, with opposed spins and no net moment, has a gap that is 0.12 eV wider.", "The gap in r²SCAN+U+rVV10 may be too narrow, but a U on Mo or W can also open a gap in a crystal that is really a metal."], "on_the_method": {"known_error": "We have no test on magnets or on bands as narrow as its holes', whose masses depend strongly on the functional and the U, and whose real carriers often hop as small polarons."}}, "run_times": {"this_property": ["r²SCAN+U+rVV10 single point with band energies, 6 runs (9 atoms, 432 k-points, spin-polarised): from 8 s (bands at 86 k-points) to 34 s (bands at 320 k-points) on 16 vCPUs (AMD EPYC), summing to 1.8 min.", "BoltzTraP2, band interpolation and Boltzmann transport (9 atoms, 5 bands, 376 irreducible k-points): 14 s on 4 vCPUs (Intel Xeon).", "Together these used 29 vCPU-minutes."]}}